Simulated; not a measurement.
{"formula": "Ba2Ag2HfSe5", "space_group": "C2/m", "property": "effective masses", "method": {"name": "r²SCAN+rVV10 without spin–orbit coupling or phonons, as the bare bands' conductivity masses, averaged over each edge's carriers at 300 K", "program": "The DFT code and BoltzTraP2 26.3.1"}, "notes": ["A carrier's mass is the harmonic mean over directions.", "The distance to the next band is the least at one k-point, among the states within 0.1 eV of the edge.", "Coordinates of k are in the reciprocal axes of the conventional cell.", "The remaining notes are on the crystal's structure and ground state.", "r²SCAN+rVV10 puts Cu's and Ag's filled d levels too high, so such a compound's gap is typically 0.6 to 1.1 eV too narrow, and can close."], "caution": "Some of these results are doubtful; see the notes after them.", "structure": {"cell": {"a": 13.475, "b": 4.13, "c": 10.857, "beta": 119.36}, "sites": [["Ag", "4i", 0.3406, 0, 0.5734], ["Ba", "4i", 0.1528, 0, 0.7421], ["Hf", "2a", 0, 0, 0], ["Se", "2d", 0, 0.5, 0.5], ["Se", "4i", 0.1587, 0, 0.272], ["Se", "4i", 0.3917, 0, 0.0482]], "relaxed_in": "r²SCAN+rVV10", "starting_structure": "a calculated one, made by putting other elements into a structure from the Materials Project or the Crystallography Open Database and relaxing it with the learned potential PET-OMat"}, "values": {"electron_mass_mₑ": 0.46, "electron_masses_by_direction_mₑ": {"along b": 0.21, "at 9° from a": 0.86, "at 9° from the normal to the ab plane": 2.2}, "electron_density_of_states_mass_mₑ": 0.66, "effective_density_of_conduction_states_at_300_K_per_cm3": 1.4e+19, "conduction_bottom_at": "zone-boundary point k = (1, 0, 0)", "distance_to_the_next_conduction_band_eV": 1.34, "hole_mass_mₑ": 0.44, "hole_masses_by_direction_mₑ": {"along b": 0.24, "at 12° from the normal to the ab plane": 0.48, "at 12° from a": 1.7}, "hole_density_of_states_mass_mₑ": 0.53, "effective_density_of_valence_states_at_300_K_per_cm3": 9.8e+18, "valence_top_at": "Γ", "distance_to_the_next_valence_band_eV": 0.26}, "ground_state": {"method": "r²SCAN+rVV10", "program": "dft", "energy_above_hull_meV_per_atom": 30, "magnetic_order": "none"}, "notes_on_the_results": {"notes": ["The gap of these bands, 0.44 eV, is well under HSE06's with spin–orbit coupling, 0.85, so a light band's mass is probably too light."], "on_the_method": {"known_error": "These bands' gap is far from HSE06's, which our tests don't cover, and a light band's mass can then be off by a factor of two or more."}}, "run_times": {"this_property": ["r²SCAN+rVV10 single point with band energies, 6 runs (10 atoms, 108 k-points): from 11 s (bands at 58 k-points) to 24 s (bands at 320 k-points) on 16 vCPUs (AMD EPYC), summing to 1.9 min.", "BoltzTraP2, band interpolation and Boltzmann transport (10 atoms, 3 bands, 686 irreducible k-points): 30 s on 4 vCPUs (AMD EPYC).", "Together these used 32 vCPU-minutes."]}}